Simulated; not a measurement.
{"formula": "Mn2Au5", "space_group": "C2/m", "property": "magnetic ground state among collinear orders", "method": {"name": "r²SCAN", "program": "dft", "known_error": "On metals of V to Ni other than oxides and halides in our tests, it told rightly whether a magnet has a net moment or is an antiferromagnet in 82 of 96, made strong magnets' net moments 14% too large on average, and gave moments to 13 of 22 that have no magnetic order."}, "notes": ["The moments are spins alone, and a site's is that within a sphere whose radius is about 0.4 of its atom's shortest bond.", "The values with spin–orbit coupling rest on a further run, with no atom moved and the spins started along c. All the others leave it out.", "r²SCAN can give a metal moments that are too large, or that the real one lacks, and can choose the wrong order."], "caution": "Some of these results are doubtful; see the notes after them.", "values": {"magnetic_order": "antiferromagnetic", "kind_of_order_is_decided_in_this_method": true, "net_moment_μB_per_formula_unit": 0.0, "site_moments_μB": {"Mn": [4.28, -4.28]}, "with_spin_orbit": {"sizes_of_spin_moments_μB": {"Mn": 4.27}}, "without_it_on_the_same_k_points": {"sizes_of_spin_moments_μB": {"Mn": 4.28}}, "list_of_orders": [{"order": "the ground state's order (spins opposed in all of the Mn–Mn pairs at 3.05 Å, none at 3.92 Å, all at 4.12 Å and all at 4.96 Å)", "energy_meV_per_magnetic_atom": -18.1}, {"order": "spins opposed in none of the Mn–Mn pairs at 3.05 Å, none at 3.92 Å, all at 4.12 Å and none at 4.96 Å", "energy_meV_per_magnetic_atom": -5.5}, {"order": "parallel spins", "energy_meV_per_magnetic_atom": 0}, {"order": "spins opposed in all of the Mn–Mn pairs at 3.05 Å, all at 3.92 Å, none at 4.12 Å and 1/4 at 4.96 Å", "energy_meV_per_magnetic_atom": 14.3}]}, "structure": {"cell": {"a": 9.293, "b": 3.929, "c": 6.519, "beta": 97.79}, "sites": [["Mn", "4i", 0.4245, 0, 0.2837], ["Au", "2a", 0, 0, 0], ["Au", "4i", 0.1359, 0, 0.4287], ["Au", "4i", 0.2842, 0, 0.8543]], "relaxed_in": "r²SCAN", "starting_structure": "a measured one from the Crystallography Open Database"}, "ground_state": {"method": "r²SCAN", "program": "dft", "energy_above_hull_meV_per_atom": 7}, "notes_on_the_results": {"notes": ["By their coarse meshes of k-points, the list's energies can be several meV off.", "Spins are opposed in all of the Mn–Mn pairs at 2.98 Å and in none at 3.93 Å. The spins form alternating (001) layers, 2.8 to 3.7 Å apart.", "This is the lowest state found from 12 collinear starts. The list's distances and energies, per Mn, are from rougher runs with fewer k-points, on the structure relaxed from parallel spins. With the two compared states relaxed and with the full k-points, this state lies 21 meV per Mn below parallel spins. The list leaves out further states, from +16.1 up."]}}